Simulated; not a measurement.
{"formula": "MgZr6In", "space_group": "Pm-3", "property": "electric field gradients and quadrupole couplings", "method": {"name": "r²SCAN", "program": "dft", "known_error": "In our tests on 74 crystals, 83 quadrupole couplings of various elements lay typically 10% from the measured ones, and within 25% four times in five, though small ones can be far off."}, "notes": ["The gradients are for atoms at rest. Vzz is the tensor's principal value of largest size. A coupling is the size of eQVzz/h, for the isotope's tabulated quadrupole moment Q (Stone, IAEA, INDC(NDS)-0833, 2021).", "Spin–orbit coupling is left out, which can move the gradients at and beside In. In our tests it moved some heavy elements' by next to nothing, and Bi's in Bi₂Se₃ by over half."], "caution": "The crystal's structure or ground state is in some doubt; see the notes after the results.", "structure": {"cell": {"a": 5.653}, "sites": [["Mg", "1a", 0, 0, 0], ["Zr", "6f", 0.2502, 0, 0.5], ["In", "1b", 0.5, 0.5, 0.5]], "relaxed_in": "r²SCAN", "starting_structure": "a calculated one from the Alexandria database"}, "values": {"sites": {"Mg": {"Vzz_1e21_V_per_m2": 0.0}, "Zr": {"Vzz_1e21_V_per_m2": 10.3, "asymmetry": 0.12, "Vzz_axis": "along ⟨100⟩ (towards a neighbouring Zr)", "isotope": "91Zr", "quadrupole_coupling_size_MHz": 44.0, "highest_NQR_line_MHz": 13.2}, "In": {"Vzz_1e21_V_per_m2": 0.0}}}, "ground_state": {"method": "r²SCAN", "program": "dft", "energy_above_hull_meV_per_atom": 60, "magnetic_order": "none"}, "notes_on_the_results": {"notes": ["Among the atoms of Zr, Vzz lies along 3 different directions.", "The remaining notes are on the crystal's structure and ground state.", "Another structure of this formula, one from Alexandria in space group P4/mmm, lies 36 meV per atom below the crystal."]}, "run_times": {"this_property": ["r²SCAN single point with electric field gradients (8 atoms, 2,662 k-points): 8 s on 16 vCPUs (AMD EPYC).", "r²SCAN single point with electric field gradients (8 atoms, 1,024 k-points): 11 s on 4 vCPUs (AMD EPYC).", "Together these used 2.9 vCPU-minutes."]}}